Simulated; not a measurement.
{"formula": "Si6O7Cl10", "space_group": "P2_1/m", "property": "refractive index and optical absorption", "method": {"name": "r²SCAN+rVV10 by independent particles, moved to HSE06's gap, without excitons, local fields, phonons or spin–orbit coupling", "program": "dft", "known_error": "In our tests on three crystals of molecules or rare-gas atoms the refractive index was 6 to 9% too high, partly because their relaxed cells are denser than the measured ones."}, "notes": ["The onsets rest on HSE06's gap, which is too narrow in such crystals, and leave out excitons, which lower a real edge and so take back much of that error, or reverse it. In our two tests, that gap lay 0.3 and 0.4 eV above the measured edge of absorption.", "The remaining notes are on the crystal's structure and ground state.", "In a crystal of molecules, the gap in r²SCAN+rVV10 was typically 35 to 45% narrower than by G₀W₀ in our tests."], "values": {"refractive_index_at_long_wavelengths": 1.61, "electronic_permittivity": 2.58, "refractive_index_at_589_nm": 1.62, "refractive_index_at_589_nm_by_polarisation": {"at 15° from c": 1.59, "along b": 1.6, "at 24° from a": 1.67}, "birefringence_at_long_wavelengths": 0.077, "birefringence_at_589_nm": 0.081, "abbe_number": 61, "onset_of_direct_absorption_at_1_per_μm_eV": 7.61, "onset_above_band_gap_eV": 0.54, "onset_of_direct_absorption_at_10_per_μm_eV": 8.44, "direct_absorption_at_589_nm_per_μm": 0, "efficiency_of_an_ideal_solar_cell_0.5_μm_thick_by_direct_absorption_percent": 0.0}, "structure": {"cell": {"a": 5.895, "b": 20.518, "c": 8.081, "beta": 99.09}, "sites": [["Si", "2e", 0.1261, 0.25, 0.2293], ["Si", "2e", 0.2759, 0.25, 0.8657], ["Si", "4f", 0.3684, 0.1187, 0.3097], ["Si", "4f", 0.5039, 0.1168, 0.9405], ["O", "2e", 0.1805, 0.25, 0.0413], ["O", "4f", 0.232, 0.186, 0.3271], ["O", "4f", 0.4309, 0.1859, 0.8535], ["O", "4f", 0.4385, 0.1147, 0.1257], ["Cl", "2e", 0.0085, 0.25, 0.6765], ["Cl", "2e", 0.7799, 0.25, 0.2213], ["Cl", "4f", 0.1659, 0.0426, 0.3455], ["Cl", "4f", 0.154, 0.6043, 0.0495], ["Cl", "4f", 0.3364, 0.0442, 0.8031], ["Cl", "4f", 0.3463, 0.6172, 0.5158]], "relaxed_in": "r²SCAN+rVV10", "starting_structure": "a measured one from the Crystallography Open Database"}, "ground_state": {"method": "r²SCAN+rVV10", "program": "dft", "energy_above_hull_meV_per_atom": 17, "magnetic_order": "none"}, "notes_on_the_results": {"notes": ["Every transition is moved up by 0.92 eV, which makes the least direct gap 7.18 eV, as in HSE06. The band gap in HSE06 is 7.07 eV, and without phonons nothing is absorbed between the two.", "The transition across r²SCAN+rVV10's least direct gap, at Γ, is forbidden or nearly so: its Kane energy 2|p|²/m is under 0.01 eV. The first transition at that point whose mean Kane energy is 1 eV or more lies 0.45 eV higher.", "Direct absorption that is under 1 per μm, but can still matter in a thick piece, begins at the least direct gap of 7.18 eV.", "Some polarisation reaches 1 per μm at 7.45 eV, and at 7.65 eV all of them do, a spread of 0.19 eV. The first polarisation lies perpendicular to the bc plane and the last at 39° from a, 50° apart.", "Up to 14 eV, the mean ε₂, smoothed by 0.1 eV, has a peak of 4.3 at 12.2 eV.", "The remaining notes are on the crystal's structure and ground state.", "Its volume ends 6% smaller than in the measured structure from which it began. The calculation leaves out thermal and zero-point expansion."]}, "run_times": {"this_property": ["HSE06 single point with band energies (46 atoms, 6 k-points, bands at 6 k-points): 65 s on 32 vCPUs (Intel Xeon).", "r²SCAN+rVV10 single point with independent-particle optics (46 atoms, 18 k-points, 332 bands, k·p interpolation between the k-points): 61 s on 16 vCPUs (AMD EPYC).", "r²SCAN+rVV10 single point with independent-particle optics (46 atoms, 18 k-points, 1 k-point for the optics, 118 empty bands): 26 s on 16 vCPUs (AMD EPYC).", "Together these used 58 vCPU-minutes."]}}